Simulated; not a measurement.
{"material": "amorphous SiO₂/largely crystalline HfO₂ with an oxide layer of 50% Be and 50% Ge", "family": "dipole layers between amorphous silica and largely crystalline hafnia", "design": {"dopant": "Be", "codopant": "Ge", "share": 50}, "added_cations_1e14_per_cm2": {"Be": 3.63, "Ge": 3.63}, "method": "Learned potentials made this structure. NEP89 quenched the two films, and PET-MAD relaxed them, and then, with every mass set to 25 u, melted the middle of the stack at 5000 K, held it at 3200 K for 4.5 ps, cooled it to 1400 K in 9 ps and then to 100 K, and relaxed it. r²SCAN at 500 eV (PAW, Γ point, dipole correction) then relaxed it for up to 12 steps, towards 0.12 eV/Å. Atoms tagged 0 stayed where the potentials put them, and those tagged 2 moved as one body. The undoped stacks' and crystalline oxides' values were calculated beforehand in the DFT code, with the same PAW files. A threshold shift is the vacuum step of a blank, which is the same stack with a layer of HfO₂, less this stack's.", "check_against_measurements": "This method missed its check: for six elements, differences between mean shifts were 0.32 V off, where 0.25 was allowed and predicting no change gives 0.44. That supports a large change's direction, and not its size. The other quantities are unchecked. No measured shift was compared for Be. No measured shift was compared for Ge.", "limits": "There is no silicon channel, gate metal or fixed charge, and the layer was put at the interface by hand. The potentials have no explicit long-range electrostatics. PET-MAD's energies favour large dipoles more than r²SCAN's do, so it probably exaggerates differences between layers. The slab's free faces can set its gap. The melt's height is fixed by an assumed volume for each oxide, which the added thickness mostly repeats.", "note": "This is one small glass. Its step scatters from glass to glass by 0.6 to 1.2 V, depending on the layer, so only the mean of many is a prediction. A state's shares are as the DFT code divides it among the atoms, and another division would give other shares.", "zero_of_the_shifts": "The blank only adds HfO₂ to HfO₂, which should shift nothing, yet its vacuum step lies 0.26 ± 0.05 V from that of the stack with no layer, for an unknown cause. So the zero of these shifts is unsure by about that much, and those from the blank were mostly more negative than the measured ones.", "threshold_shift_of_all_cells_V": {"mean": 0.158, "standard_error": 0.072, "cells": 126, "mean_from_the_stack_with_no_layer": 0.423}, "r2SCAN": {"vacuum_step_hafnia_less_silica_eV": -1.519, "slab_gap_eV": 4.48, "highest_filled_state_shares": {"O": 0.93, "Si": 0.0, "Hf": 0.02, "Ge": 0.02, "Be": 0.03}, "lowest_empty_state_shares": {"O": 0.4, "Si": 0.0, "Hf": 0.59, "Ge": 0.0, "Be": 0.0}, "threshold_shift_V": 0.603, "largest_force_left_eV_per_angstrom": 0.071, "dopants": {"Be": {"effective_coordination_number": 3.21, "oxygen_bond_angstrom": 1.572, "share_of_its_oxygens_on_Si": 0.1, "share_of_its_oxygens_on_Hf": 0.7}, "Ge": {"effective_coordination_number": 3.95, "oxygen_bond_angstrom": 1.748, "share_of_its_oxygens_on_Si": 0.43, "share_of_its_oxygens_on_Hf": 0.29}}, "Si_O_Si_bridges": 44, "oxygens_on_one_Si": 8, "O_O_bonds": 0}, "structure_from_the_learned_potentials": {"cell_angstrom": [10.5, 10.5, 29.0], "elements": "O O O O O O O O O O Si O O Si O Si O Si Si Si O O Si O Si Si O O O O O O O O O Si Si Si Si O O O O Si Si Si Si O O O O O O Si O Si Si Si O Si Si O O O Si O O O O O O O O O Hf O O Hf O O O O Hf Hf O Hf Hf O O O O O O O Hf Hf Hf O O O Hf O O O O Hf O O O O O Hf Hf O O O O Hf O O O Hf Hf O O Hf Hf O O O Hf O Hf O O Hf Hf O Hf O Hf O O O O Ge Ge O O O O Be O O Ge Be Be Ge O O O O Be O", "tags": "11111101011001100110110011000111111010000000110010101101010001010100000021221212222211112112111112211221111222121222221121212211222221111121221111111111111111111111", "positions_angstrom": [[1.025, 6.295, 11.2], [3.15, 7.229, 12.402], [9.17, 10.307, 11.026], [1.322, 0.359, 10.223], [9.43, 4.541, 11.378], [10.133, 6.601, 13.478], [4.453, 9.65, 7.049], [9.833, 0.189, 13.566], [8.537, 1.467, 6.601], [9.032, 6.994, 11.061], [2.546, 5.954, 11.596], [7.376, 3.233, 5.288], [0.946, 4.693, 7.29], [1.889, 3.339, 13.027], [5.674, 0.302, 10.938], [6.876, 3.673, 9.211], [5.668, 2.308, 6.813], [5.718, 10.498, 12.525], [1.361, 1.968, 10.489], [7.638, 4.477, 6.329], [7.361, 4.884, 10.152], [6.997, 2.125, 9.689], [7.037, 1.801, 6.073], [3.736, 7.984, 9.108], [9.672, 3.126, 12.063], [10.313, 10.275, 9.847], [4.227, 7.091, 6.702], [0.634, 2.072, 6.881], [2.06, 8.692, 7.183], [0.466, 8.661, 12.111], [2.578, 4.743, 12.655], [3.478, 5.702, 10.274], [7.278, 10.398, 12.923], [10.348, 2.228, 10.934], [8.156, 2.136, 17.898], [10.15, 5.696, 7.313], [4.471, 7.629, 15.492], [1.544, 3.213, 7.619], [5.978, 0.838, 9.46], [6.539, 0.26, 5.696], [0.088, 8.867, 9.015], [5.784, 6.479, 8.678], [7.687, 3.846, 7.827], [4.573, 2.698, 7.939], [4.722, 7.546, 12.599], [4.63, 6.779, 9.798], [0.469, 8.68, 7.433], [9.09, 5.178, 6.188], [5.435, 7.069, 11.206], [5.279, 3.87, 8.853], [4.94, 9.115, 12.664], [10.352, 9.984, 6.657], [2.3, 2.391, 11.746], [8.706, 0.502, 12.444], [9.738, 0.863, 8.788], [10.382, 7.155, 11.986], [5.798, 6.813, 7.071], [8.839, 5.569, 10.281], [4.536, 1.378, 8.895], [9.944, 0.983, 7.187], [3.575, 8.362, 7.519], [5.15, 6.999, 14.087], [6.461, 5.6, 6.242], [0.28, 3.384, 13.212], [6.073, 9.755, 6.912], [4.869, 0.894, 13.624], [9.519, 5.755, 8.807], [6.605, 8.215, 6.76], [3.15, 3.108, 7.278], [6.627, 10.364, 8.328], [1.504, 2.949, 9.207], [10.481, 7.232, 6.916], [4.727, 1.241, 21.895], [4.302, 7.407, 18.766], [1.225, 7.962, 23.284], [1.222, 9.216, 21.701], [6.529, 10.395, 20.074], [6.474, 5.378, 22.184], [2.966, 0.904, 16.022], [1.227, 6.491, 21.897], [6.473, 4.003, 23.654], [8.221, 9.218, 21.702], [9.974, 5.379, 22.184], [4.726, 2.71, 23.286], [3.911, 9.096, 15.184], [1.362, 3.672, 19.532], [9.803, 0.835, 17.832], [10.205, 2.491, 19.301], [8.224, 6.494, 21.894], [6.501, 7.869, 19.815], [4.821, 10.309, 18.085], [1.228, 3.965, 21.704], [8.242, 7.473, 18.045], [7.874, 10.06, 17.819], [2.911, 6.135, 17.996], [1.04, 9.229, 19.578], [3.188, 1.092, 18.297], [2.976, 1.563, 23.712], [2.974, 4.004, 23.663], [1.293, 0.288, 18.284], [8.442, 3.555, 19.524], [9.97, 1.564, 23.712], [2.976, 6.814, 23.712], [6.46, 5.134, 19.932], [4.891, 2.308, 18.027], [6.172, 6.404, 18.329], [9.005, 4.862, 15.328], [6.474, 9.254, 23.66], [8.225, 1.246, 21.886], [4.725, 6.493, 21.893], [2.997, 10.075, 20.003], [9.972, 0.128, 22.185], [4.79, 3.713, 19.569], [6.473, 6.812, 23.711], [9.974, 6.814, 23.71], [4.731, 9.217, 21.699], [4.722, 3.966, 21.703], [2.974, 0.128, 22.184], [5.758, 7.777, 16.492], [10.036, 5.021, 20.097], [1.224, 1.241, 21.901], [4.846, 9.069, 19.647], [4.726, 7.962, 23.284], [9.792, 10.384, 19.913], [2.975, 9.255, 23.653], [8.224, 2.712, 23.28], [6.486, 1.136, 18.441], [8.672, 4.838, 18.019], [8.225, 3.97, 21.698], [6.479, 1.561, 23.709], [8.224, 7.963, 23.285], [9.973, 4.006, 23.656], [6.477, 0.126, 22.184], [2.98, 5.062, 20.007], [1.162, 5.072, 18.087], [10.094, 6.382, 18.487], [8.215, 8.914, 19.596], [0.062, 1.642, 16.145], [1.224, 2.714, 23.289], [0.075, 6.88, 16.438], [2.975, 5.376, 22.189], [9.97, 9.255, 23.657], [9.942, 7.837, 19.915], [4.659, 5.006, 18.03], [10.018, 9.288, 17.171], [0.737, 9.646, 13.547], [1.682, 2.206, 15.946], [2.139, 2.79, 17.541], [6.596, 2.594, 19.866], [6.836, 5.622, 16.508], [2.387, 2.945, 14.523], [6.924, 6.992, 15.823], [0.993, 8.76, 14.964], [1.555, 7.623, 18.527], [3.525, 0.124, 14.498], [8.543, 8.659, 16.929], [8.129, 4.837, 16.559], [9.508, 6.475, 15.079], [8.458, 2.14, 12.493], [3.334, 6.696, 16.135], [2.18, 0.14, 13.383], [3.032, 2.432, 19.848], [0.431, 8.42, 16.285], [8.249, 7.748, 15.449]]}, "structure_after_r2SCAN": {"cell_angstrom": [10.5, 10.5, 29.0], "elements": "O O O O O O O O O O Si O O Si O Si O Si Si Si O O Si O Si Si O O O O O O O O O Si Si Si Si O O O O Si Si Si Si O O O O O O Si O Si Si Si O Si Si O O O Si O O O O O O O O O Hf O O Hf O O O O Hf Hf O Hf Hf O O O O O O O Hf Hf Hf O O O Hf O O O O Hf O O O O O Hf Hf O O O O Hf O O O Hf Hf O O Hf Hf O O O Hf O Hf O O Hf Hf O Hf O Hf O O O O Ge Ge O O O O Be O O Ge Be Be Ge O O O O Be O", "tags": "11111101011001100110110011000111111010000000110010101101010001010100000021221212222211112112111112211221111222121222221121212211222221111121221111111111111111111111", "positions_angstrom": [[1.15, 6.249, 11.037], [3.241, 7.187, 12.363], [9.244, 10.272, 11.021], [1.377, 0.343, 10.158], [9.459, 4.465, 11.37], [10.445, 6.474, 13.327], [4.453, 9.65, 7.049], [10.004, 0.067, 13.532], [8.537, 1.467, 6.601], [9.113, 6.938, 11.054], [2.637, 5.909, 11.551], [7.376, 3.233, 5.288], [0.946, 4.693, 7.29], [2.015, 3.282, 12.986], [5.75, 0.244, 10.925], [6.876, 3.673, 9.211], [5.668, 2.308, 6.813], [5.859, 10.43, 12.499], [1.424, 1.939, 10.467], [7.638, 4.477, 6.329], [7.377, 4.87, 10.163], [6.989, 2.127, 9.692], [7.037, 1.801, 6.073], [3.736, 7.984, 9.108], [9.758, 3.073, 12.092], [10.354, 10.277, 9.827], [4.227, 7.091, 6.702], [0.634, 2.072, 6.881], [2.06, 8.692, 7.183], [0.585, 8.611, 11.983], [2.658, 4.706, 12.613], [3.589, 5.652, 10.255], [7.412, 10.284, 12.897], [10.423, 2.17, 10.962], [8.49, 1.764, 17.703], [10.15, 5.696, 7.313], [4.758, 7.408, 15.386], [1.544, 3.213, 7.619], [5.978, 0.838, 9.46], [6.539, 0.26, 5.696], [0.088, 8.867, 9.015], [5.784, 6.479, 8.678], [7.687, 3.846, 7.827], [4.573, 2.698, 7.939], [4.82, 7.502, 12.533], [4.653, 6.794, 9.777], [0.469, 8.68, 7.433], [9.09, 5.178, 6.188], [5.518, 7.115, 11.127], [5.279, 3.87, 8.853], [5.007, 9.078, 12.674], [10.352, 9.984, 6.657], [2.402, 2.34, 11.699], [8.839, 0.429, 12.461], [9.738, 0.863, 8.788], [10.528, 7.101, 11.855], [5.798, 6.813, 7.071], [8.87, 5.516, 10.287], [4.536, 1.378, 8.895], [9.944, 0.983, 7.187], [3.575, 8.362, 7.519], [5.359, 6.863, 13.926], [6.461, 5.6, 6.242], [0.412, 3.336, 13.189], [6.073, 9.755, 6.912], [5.044, 0.809, 13.621], [9.519, 5.755, 8.807], [6.605, 8.215, 6.76], [3.15, 3.108, 7.278], [6.627, 10.364, 8.328], [1.504, 2.949, 9.207], [10.481, 7.232, 6.916], [5.099, 0.783, 21.67], [4.651, 6.98, 18.601], [1.596, 7.504, 23.06], [1.594, 8.758, 21.477], [6.897, 9.973, 19.847], [6.845, 4.92, 21.959], [3.233, 0.69, 15.876], [1.599, 6.033, 21.672], [6.845, 3.545, 23.43], [8.592, 8.76, 21.477], [10.346, 4.922, 21.96], [5.098, 2.253, 23.061], [4.14, 8.882, 15.183], [1.702, 3.271, 19.316], [10.146, 0.477, 17.675], [10.536, 2.1, 19.1], [8.596, 6.036, 21.67], [6.864, 7.458, 19.6], [5.165, 9.922, 17.882], [1.599, 3.507, 21.48], [8.596, 7.093, 17.831], [8.23, 9.682, 17.599], [3.26, 5.731, 17.798], [1.391, 8.829, 19.34], [3.537, 0.699, 18.104], [3.348, 1.105, 23.487], [3.346, 3.546, 23.438], [1.642, -0.055, 18.111], [8.755, 3.184, 19.28], [10.341, 1.107, 23.487], [3.348, 6.357, 23.488], [6.862, 4.695, 19.7], [5.234, 1.916, 17.808], [6.519, 6.0, 18.138], [9.258, 4.612, 15.046], [6.846, 8.797, 23.435], [8.596, 0.788, 21.661], [5.096, 6.035, 21.668], [3.356, 9.64, 19.78], [10.344, -0.33, 21.96], [5.128, 3.286, 19.345], [6.845, 6.354, 23.487], [10.346, 6.356, 23.486], [5.102, 8.76, 21.475], [5.093, 3.508, 21.479], [3.346, -0.329, 21.96], [6.073, 7.516, 16.345], [10.373, 4.608, 19.862], [1.595, 0.783, 21.677], [5.206, 8.659, 19.424], [5.098, 7.504, 23.059], [10.144, 9.98, 19.719], [3.346, 8.798, 23.429], [8.596, 2.254, 23.056], [6.829, 0.739, 18.222], [8.99, 4.47, 17.756], [8.596, 3.512, 21.474], [6.851, 1.104, 23.484], [8.595, 7.505, 23.061], [10.344, 3.548, 23.431], [6.848, -0.332, 21.959], [3.334, 4.639, 19.781], [1.495, 4.696, 17.873], [10.437, 5.994, 18.266], [8.58, 8.506, 19.382], [0.378, 1.359, 16.021], [1.596, 2.256, 23.064], [0.417, 6.538, 16.22], [3.347, 4.918, 21.964], [10.341, 8.798, 23.432], [10.308, 7.426, 19.709], [5.021, 4.604, 17.818], [10.404, 8.893, 17.104], [0.912, 9.522, 13.454], [1.97, 1.984, 15.833], [2.49, 2.48, 17.433], [6.929, 2.169, 19.661], [7.14, 5.348, 16.271], [2.568, 2.857, 14.451], [7.241, 6.758, 15.675], [1.237, 8.589, 14.823], [1.921, 7.23, 18.306], [3.748, -0.139, 14.379], [8.898, 8.331, 16.766], [8.417, 4.532, 16.299], [9.8, 6.22, 14.889], [8.58, 2.06, 12.57], [3.658, 6.405, 15.979], [2.383, -0.023, 13.287], [3.398, 2.011, 19.667], [0.785, 8.078, 16.135], [8.565, 7.503, 15.293]]}, "run_times": ["melt and quench of 2 cells with the learned potential PET-MAD, 64 runs (164 atoms): 3,076 to 6,267 s each on 4 vCPUs (AMD EPYC).", "r²SCAN relaxation, 128 runs (164 atoms): 103 to 547 s each on 16 vCPUs (AMD EPYC, Intel Xeon).", "HSE06 single point, 4 runs (164 atoms): 415 to 1,285 s each on 16 vCPUs (AMD EPYC, Intel Xeon)."]}